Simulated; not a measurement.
{"formula": "Mn2.5V2.5SiB2", "space_group": "I4/mcm", "property": "random alloy", "of": {"alloy": "(Mn1-xVx)5SiB2", "x": 0.5}, "method": {"name": "r²SCAN on a special quasirandom cell of 64 atoms, at 0 K and without the entropy of mixing", "program": "The DFT code, and icet 4.0 for the arrangement", "known_error": "We have no test on such alloys, and in our tests on eight alloys of two metals, the mixing energy missed the measured or fitted one by 17 meV per atom on average, and by 48 in Cu–Au."}, "notes": ["In our tests on metals, r²SCAN made strong magnets' moments 14% too large on average, and gave moments to many that have no magnetic order, which can also shift a mixing energy.", "Mn is spread evenly over 2 kinds of site, though real atoms may prefer one."], "structure": {"cell": {"a": 5.677, "c": 10.571}, "sites": [[{"Mn": 0.5, "V": 0.5}, "4c", 0, 0, 0], [{"Mn": 0.5, "V": 0.5}, "16l", 0.169, 0.669, 0.1371], ["Si", "4a", 0, 0, 0.25], ["B", "8h", 0.3837, 0.8837, 0]], "relaxed_in": "r²SCAN", "starting_structure": "one between the relaxed Mn5SiB2 and V5SiB2, both begun in the structure of Mn5SiB2, which is a calculated one from the Materials Project"}, "values": {"mixing_energy_meV_per_atom": 15.0, "interaction_parameter_eV_per_shared_site": 0.096, "formation_energy_eV_per_atom": -0.538, "net_spin_moment_μB_per_atom": 0.55, "mean_sizes_of_spin_moments_in_atomic_spheres_μB": {"V": 0.32, "Mn": 2.18, "Si": 0.06, "B": 0.07}, "density_g_per_cm3": 6.13, "volume_Å3_per_atom": 10.65, "volume_above_vegards_law_percent": 0.5}, "ground_state": {"method": "r²SCAN", "program": "dft", "energy_above_hull_meV_per_atom": 92}, "notes_on_the_results": {"notes": ["Among measured and predicted phases the hull is of VB (Cmcm), Mn3Si (I4/mmm) and Mn2VSi (Fm-3m), and lies 77 meV per atom below the end members in this structure, from which the mixing energy is taken.", "The mixing energy takes the end members on the cell's own k-points, and would be 15.0 meV per atom with them on their usual meshes. In our tests on small cells of metals, the k-points left errors of up to 4 meV per atom in the mixing energy.", "The cell's spins were started in the ferromagnetic order that was found for Mn5SiB2. No other start was tried, so a lower state may exist, and a real alloy's spins may be disordered. The mixing energy is taken from each end member's own lowest state, which for V5SiB2 has no moments.", "Of its spins, 13 of the 13 on V ended against the net moment, and none had turned over.", "The structure is the supercell's average, in Mn5SiB2's symmetry, and the atoms lie up to 0.08 Å from its sites. A learned potential took the relaxation's first steps, and DFT finished it.", "The formation energy is relative to bcc V, antiferromagnetic δ-Mn (lower in r²SCAN than its usual form), diamond Si and α-rhombohedral B."]}, "run_times": {"this_property": ["r²SCAN single point, 5 runs: from 8 s (16 atoms, 75 k-points, spin-polarised) to 88 s (32 atoms, 144 k-points, spin-polarised, light settings) on 4 vCPUs, summing to 2.5 min.", "r²SCAN single point, 12 runs (spin-polarised): from 7 s (16 atoms, 245 k-points, light settings) to 19 s (32 atoms, 144 k-points, light settings) on 16 vCPUs, summing to 2.3 min.", "r²SCAN single point, 4 runs (spin-polarised): from 3 s (32 atoms, 144 k-points, light settings) to 4 s (32 atoms, 294 k-points) on one H100 GPU, summing to 14 s.", "r²SCAN relaxation (16 atoms, 245 k-points, spin-polarised, 7 steps): 47 s on 4 vCPUs (Intel Xeon 6975P-C).", "r²SCAN relaxation, 2 runs (32 atoms, 128 k-points, spin-polarised): 6 s (6 steps) and 6 s (8 steps) on one H100 GPU.", "r²SCAN relaxation (16 atoms, 200 k-points, spin-polarised, 7 steps): 10 s on 16 vCPUs (AMD EPYC).", "r²SCAN single point, with its SCF unconverged (16 atoms, 288 k-points, spin-polarised, light settings): 7.1 min on 4 vCPUs (Intel Xeon Platinum 8488C).", "r²SCAN single point (16 atoms, 288 k-points, spin-polarised, light settings): 17 s on one H100 GPU.", "r²SCAN single point (16 atoms, 245 k-points, spin-polarised, light settings): 8.1 min on 4 vCPUs (Intel Xeon 6975P-C).", "r²SCAN single point with band energies (16 atoms, 600 k-points, bands at 153 k-points, spin-polarised): 17 s on 16 vCPUs (AMD EPYC).", "The learned potential PET-OMat, first guess at the structure, which DFT may not use (16 atoms): 8 s on 4 vCPUs (AMD EPYC).", "r²SCAN single point, 8 runs (16 atoms): from 10 s (245 k-points, light settings) to 46 s (600 k-points) on 4 vCPUs (AMD EPYC), summing to 2.4 min.", "r²SCAN single point, 7 runs (spin-polarised): from 12 s (16 atoms, 245 k-points, light settings) to 7.5 min (64 atoms, 150 k-points) on 16 vCPUs, summing to 9.7 min.", "r²SCAN relaxation, 2 runs (5 steps): 10 s (16 atoms, 245 k-points) and 8.5 min (64 atoms, 80 k-points, spin-polarised) on 16 vCPUs (AMD EPYC).", "r²SCAN single point with band energies (16 atoms, 245 k-points, bands at 114 k-points): 11 s on 16 vCPUs (AMD EPYC).", "The learned potential PET-OMat, relaxations of the shaken end members, with the choice of their supercell (64 atoms): 23 s on 4 vCPUs (AMD EPYC).", "icet and the learned potential PET-OMat, search for a special quasirandom structure, and its relaxation to start DFT from (64 atoms): 30 s on 4 vCPUs (AMD EPYC).", "Together these used 7.1 vCPU-hours and 44 s of an H100.", "Its runs, timed or not, include those on its pure end members."]}}